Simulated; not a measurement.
{"formula": "Mo2TeSe3", "space_group": "P3m1", "property": "lattice thermal conductivity", "of": {"temperature_K": 300}, "method": {"name": "the phonons' Boltzmann equation with three-phonon, four-phonon and isotope scattering, and wave-like tunnelling between branches, on forces from r²SCAN+rVV10", "program": "The DFT code, phono3py 4.13 and FourPhonon 1.3, with our own scripts for the force constants", "known_error": "In our test of r²SCAN+rVV10 near 300 K on 14 crystals of layers or chains, and none of molecules, it was typically a factor of 1.4 from the measured value, and mostly too high."}, "notes": ["Te and Se are ordered here on sites with like surroundings, over which a real sample may mix them at random. The conductivity is the ordered model's. Scattering by disorder is left out, so the disordered alloy's may be several times lower, above all where it mixes unlike masses.", "The conductivity is a mean over directions, for the perfect lattice as it is at 0 K, whether or not that survives to this temperature.", "The force constants were fitted to the forces in 186 randomly displaced supercells, with Born charges found by perturbation theory with r²SCAN.", "Across weak bonds the value is the least sure: in three layered crystals, other random supercells moved it by 11 to 24%, and the ratio of the best direction to the worst by up to 37%.", "The strongest bonds set the cubic forces' share, which says little of a loosely held atom.", "The carriers' medians are weighted by the heat that each mode carries, and that of the free path needn't be the product of the other two. These medians follow whichever modes still carry the heat, so more scattering can raise them.", "The carriers' speed along a direction is only its part that way, and the figures that name no direction are of the mean.", "Branches are counted from the lowest at each wavevector.", "The phonons' mesh has 2,205 wavevectors, and a listed mode's share of the heat is that of all its equivalent wavevectors together. The modes nearest Γ also stand for the longer waves that the mesh misses, so their shares, and those of the lowest frequencies, depend on the mesh.", "The grains' walls are taken to scatter every phonon. The values by axis within one grain include tunnelling.", "An element's sites are numbered in the order in which the structure lists them.", "Wavevectors q are in the reciprocal axes of the conventional cell.", "The values leave out spin–orbit coupling.", "The remaining notes are on the crystal's structure and ground state.", "Without spin–orbit coupling, a narrow gap in r²SCAN+rVV10 of a compound of Sb, Te, Hg or Tl can be too wide as well as too narrow."], "caution": "The crystal's structure or ground state is in some doubt; see the notes after the results.", "structure": {"cell": {"a": 3.362, "c": 13.361}, "sites": [["Mo", "1a", 0, 0, 0], ["Mo", "1b", "1/3", "2/3", 0.4839], ["Te", "1a", 0, 0, 0.6244], ["Se", "1a", 0, 0, 0.3624], ["Se", "1b", "1/3", "2/3", 0.1228], ["Se", "1b", "1/3", "2/3", 0.8774]], "relaxed_in": "r²SCAN+rVV10", "starting_structure": "a calculated one from the Materials Project"}, "values": {"conductivity_W_per_m_K": 26, "conductivity_by_axis_W_per_m_K": {"a": 38, "b": 38, "c": 1.8}, "isotopically_pure_conductivity_W_per_m_K": 28, "conductivity_in_100_nm_grains_W_per_m_K": 12, "conductivity_by_axis_within_one_100_nm_grain_W_per_m_K": {"a": 17, "b": 17, "c": 0.48}, "frequency_below_which_heat_is_carried_in_100_nm_grains_cm-1": {"50%": 79, "90%": 131}, "percent_of_heat_by_the_lowest_three_branches_in_100_nm_grains": 48, "lattice_thermal_diffusivity_mm2_per_s": 15, "isochoric_heat_capacity_MJ_per_m3_K": 1.76, "heat_carriers": {"median_free_path_nm": 110, "median_speed_km_per_s": 2.6, "median_lifetime_ps": 33, "percent_of_heat_capacity_that_carries_half_the_heat": 3.0}, "heat_carriers_along_the_best_direction": {"median_speed_km_per_s": 2.3, "median_lifetime_ps": 32, "percent_of_heat_capacity_that_carries_half_the_heat": 2.0}, "heat_carriers_along_the_worst_direction": {"median_speed_km_per_s": 1.4, "median_lifetime_ps": 110, "percent_of_heat_capacity_that_carries_half_the_heat": 0.07}, "frequency_below_which_heat_is_carried_cm-1": {"50%": 57, "90%": 118}, "percent_of_heat_by_frequency_cm-1": {"0 to 20": 5, "20 to 40": 21, "40 to 60": 24, "60 to 80": 18, "80 to 100": 13, "100 to 120": 10, "120 to 140": 5, "over 140": 4}, "percent_of_heat_by_branch": {"1": 15, "2": 16, "3": 20, "4": 15, "5": 17, "6": 14, "7 to 18": 3}, "modes_that_carry_the_most_heat": [{"branch": 3, "at": "q = (1/21, 0, 0)", "equivalent_wavevectors": 6, "frequency_cm-1": 27, "speed_km_per_s": 4.8, "lifetime_ps": 230, "percent_of_heat": 3.7}, {"branch": 3, "at": "q = (1/21, 0, 1/5)", "equivalent_wavevectors": 6, "frequency_cm-1": 28, "speed_km_per_s": 4.6, "lifetime_ps": 180, "percent_of_heat": 2.2}, {"branch": 4, "at": "q = (0, 1/21, 1/5)", "equivalent_wavevectors": 6, "frequency_cm-1": 29, "speed_km_per_s": 4.6, "lifetime_ps": 170, "percent_of_heat": 2.1}, {"branch": 5, "at": "q = (1/21, 1/21, 1/5)", "equivalent_wavevectors": 12, "frequency_cm-1": 47, "speed_km_per_s": 4.5, "lifetime_ps": 79, "percent_of_heat": 1.6}, {"branch": 2, "at": "q = (1/21, 0, 0)", "equivalent_wavevectors": 6, "frequency_cm-1": 16, "speed_km_per_s": 3.0, "lifetime_ps": 240, "percent_of_heat": 1.5}, {"branch": 6, "at": "q = (1/21, 1/21, 2/5)", "equivalent_wavevectors": 12, "frequency_cm-1": 50, "speed_km_per_s": 4.1, "lifetime_ps": 61, "percent_of_heat": 0.9}, {"branch": 5, "at": "q = (1/21, 1/21, 2/5)", "equivalent_wavevectors": 12, "frequency_cm-1": 48, "speed_km_per_s": 4.2, "lifetime_ps": 56, "percent_of_heat": 0.9}, {"branch": 2, "at": "q = (1/21, 0, 1/5)", "equivalent_wavevectors": 6, "frequency_cm-1": 18, "speed_km_per_s": 2.8, "lifetime_ps": 180, "percent_of_heat": 0.8}], "heat_capacity_weighted_anharmonic_linewidth_percent_of_frequency": 0.34, "cubic_forces_at_classical_thermal_displacements_percent_of_harmonic": 13, "four_phonon_percent_of_heat_carrying_phonons_scattering": 2, "tunnelling_percent_of_conductivity": 0}, "ground_state": {"method": "r²SCAN+rVV10", "program": "dft", "energy_above_hull_meV_per_atom": 21, "magnetic_order": "none"}, "notes_on_the_results": {"notes": ["The conductivity would be 3% higher without four-phonon scattering, and 15% lower in the relaxation-time approximation.", "Our own correction for the longest sound waves, which phono3py's mesh samples poorly, gives 6% of the conductivity.", "By the fitted force constants, the lowest optical mode at Γ is 24 cm⁻¹, moving the atoms mostly perpendicular to c, with 46% of its kinetic energy on Se (17% on Se2 and 17% on Se3), 35% on Mo (21% on Mo1 and 14% on Mo2) and 19% on Te; and the lowest mode of the waves that double the cell, at A, is 16 cm⁻¹, moving the atoms mostly perpendicular to c, with 37% of its kinetic energy on Te, 32% on Mo (27% on Mo2) and 31% on Se (22% on Se1). Under 40 cm⁻¹ the fit can be off by tens of cm⁻¹, and can hide a weak instability. A mode can be low because its atoms are heavy, so these shares needn't show which atom is held most loosely.", "A separate calculation of its harmonic spectrum, by frozen waves, found no imaginary mode at its own wavevectors.", "The remaining notes are on the crystal's structure and ground state.", "Learned potentials relaxed some other structures of this formula and put them higher, and DFT didn't calculate them, so one may still be lower."]}, "run_times": {"this_property": ["Drawing of randomly displaced supercells: 1 s on 4 vCPUs (AMD EPYC).", "r²SCAN+rVV10 single point, 172 runs: from 7 s (18 atoms, 18 k-points) to 1.8 min (30 atoms, 12 k-points) on 4 vCPUs, summing to 87 min.", "r²SCAN+rVV10 single point, 18 runs: from 6 s to 16 s (both of those: 24 atoms, 18 k-points) on 16 vCPUs, summing to 2.7 min.", "r²SCAN DFPT permittivity and Born charges with their ground state (6 atoms, 225 k-points, further k-points of its own for the field's response): 70 s on 4 vCPUs (Intel Xeon 6975P-C).", "phono3py and FourPhonon, phonon Boltzmann transport with three-phonon scattering and randomly sampled four-phonon processes, after a fit of force constants to given forces (6 atoms, 2,205 three-phonon q-points): 3.7 min on 16 vCPUs (Intel Xeon).", "Together these used 7.6 vCPU-hours."]}}